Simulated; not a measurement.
{"formula": "RbNaNiAs2", "space_group": "Cmcm", "property": "Bader charges", "method": {"name": "r²SCAN, with Bader's analysis of the density", "program": "our DFT code", "known_error": "In our tests on over 100 crystals, our DFT code's and VASP's mean charges of an element differed by 0.01 e in the median, and by about 0.3 e at most, in perchlorates, where our DFT code's match a calculation with all the electrons."}, "notes": ["A Bader charge is not an oxidation state: in a salt it's usually smaller, and in an alloy it also counts how the atoms share the space.", "Our own script averages the atoms' charges, and gives any maximum of the density on a bond between two like atoms of a non-metal or metalloid to those atoms."], "caution": "The crystal's structure or ground state is in some doubt; see the notes after the results.", "values": {"mean_charges_e": {"Rb": 0.74, "Na": 0.83, "Ni": -0.06, "As": -0.76}, "mean_basin_volumes_Å3": {"Rb": 27.1, "Na": 10.5, "Ni": 16.2, "As": 33.5}}, "structure": {"cell": {"a": 6.769, "b": 12.556, "c": 5.686}, "sites": [["Rb", "4c", 0, 0.3928, 0.25], ["Na", "4c", 0, 0.7982, 0.25], ["Ni", "4a", 0, 0, 0], ["As", "8g", 0.1785, 0.1126, 0.25]], "relaxed_in": "r²SCAN", "starting_structure": "a calculated one, made by putting other elements into a structure from the Materials Project or the Crystallography Open Database and relaxing it with the learned potential PET-OMat"}, "ground_state": {"method": "r²SCAN", "program": "our DFT code", "energy_above_hull_meV_per_atom": 0, "magnetic_order": "none"}, "notes_on_the_results": {"notes": ["The remaining notes are on the crystal's structure and ground state.", "In r²SCAN, a gap as narrow as this crystal's is often half the real one, or less."]}, "run_times": {"this_property": ["Our DFT code, r²SCAN single point with Bader charges (10 atoms, 160 k-points): 38 s on 4 vCPUs (Intel Xeon)."]}}